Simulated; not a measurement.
{"formula": "TlLaSiSe4", "space_group": "P2_1", "property": "spin–orbit splittings at the band edges", "method": {"name": "r²SCAN with spin–orbit coupling", "program": "dft", "known_error": "In our tests on 11 semiconductors with no atom heavier than tellurium, r²SCAN's split-off energies were typically 5% under the measured ones (in Carrier and Wei, arXiv:cond-mat/0403409), while its gaps are usually too narrow, and its spin splittings have had only one test against measurement (Sakano et al., arXiv:1205.3005)."}, "notes": ["The bands, and so the gap, were made self-consistent with spin–orbit coupling, with no atom moved.", "Coordinates of k are in the reciprocal axes of the conventional cell.", "The remaining notes are on the crystal's structure and ground state.", "The gap in r²SCAN+rVV10 is typically 20 to 30% too narrow, by our tests.", "With spin–orbit coupling a gap in r²SCAN+rVV10 is usually too narrow, so it needn't be nearer the real one than the gap without."], "structure": {"cell": {"a": 6.806, "b": 6.936, "c": 8.85, "beta": 108.07}, "sites": [["Tl", "2a", 0.2375, 0, 0.4323], ["La", "2a", 0.2657, 1.0009, 0.9453], ["Si", "2a", 0.2891, 0.4754, 0.1917], ["Se", "2a", 0.0949, 0.4728, 0.3554], ["Se", "2a", 0.1007, 0.4438, 0.9297], ["Se", "2a", 0.4759, 0.7315, 0.7591], ["Se", "2a", 0.4908, 0.7431, 0.2294]], "relaxed_in": "r²SCAN+rVV10", "starting_structure": "a guess, made by putting other elements into another crystal's structure, and relaxing or resizing it with learned potentials"}, "values": {"r²SCAN_gap_without_the_coupling_eV": 2.36, "r²SCAN_gap_with_the_coupling_eV": 2.22, "valence_top_at": "near k = (0.04, 0, −0.42)", "conduction_bottom_at": "near k = (0.06, 0, −0.04)", "valence_spin_splitting_meV": 8, "valence_spin_splitting_coefficient_α_eV_Å": 0.11, "conduction_spin_splitting_meV": 8, "conduction_spin_splitting_coefficient_α_eV_Å": 0.07}, "ground_state": {"method": "r²SCAN+rVV10", "program": "dft", "energy_above_hull_meV_per_atom": 0, "magnetic_order": "none"}, "notes_on_the_results": {"notes": ["Without the coupling, neither edge is a threefold level that lies clear of the other bands, so no split-off energy is given.", "Spins at the valence edge: the band's two branches lie 8.5 meV apart. The edge lies 0.084 Å⁻¹ from the zone-boundary point k = (0, 0, 0.5), where time reversal makes them meet, and 1.8 meV higher than the band there. Near that point they part by 2αk, with a linear coefficient α of 0.11 eV Å along [2 0 −3] and under 0.05 across it. The edge was found in a direction in which α is under 0.05 eV Å. The spins keep mostly to one axis, roughly along [3 0 2]. Their component along it makes up 97% of their squared length, with each direction of k weighted by its splitting squared. But the spin–orbit field that splits the branches keeps less to one axis than the spins do, since they follow it more fully along some axes than along others. The field's share, which is the largest α² over the sum of α² along α's three principal axes, is 81%, and counts as the overall share. Rashba's pattern makes up 59% of the spins' squared length, with the same weights.", "Spins at the conduction edge: the band's two branches lie 7.5 meV apart. The edge lies 0.059 Å⁻¹ from Γ, where time reversal makes them meet, and 2.2 meV lower than the band there. Near Γ they part by 2αk, with a linear coefficient α of 0.07 eV Å roughly along [3 0 1], under 0.05 along [0 1 0], and next to nothing at right angles to both. The spins mix Rashba's pattern with a radial one. Their component along any one axis makes up at most 89% of their squared length, with each direction of k weighted by its splitting squared. Rashba's pattern makes up 31% of the spins' squared length, with the same weights."]}, "run_times": {"this_property": ["r²SCAN single point, 2 runs (14 atoms): 7 s (24 k-points) and 29 s (96 k-points) on 4 vCPUs (AMD EPYC).", "r²SCAN single point with band energies, 2 runs (14 atoms, 24 k-points): 16 s (bands at 53 k-points) and 29 s (bands at 85 k-points) on 16 vCPUs (Intel Xeon).", "r²SCAN+SOC single point with band energies (14 atoms, 24 k-points, with a search for the band edges over many further k-points): 1.9 min on 16 vCPUs (Intel Xeon).", "Together these used 45 vCPU-minutes."]}}